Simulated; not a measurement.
{"step": "MoF5* → MoF4* + F*", "covered_by": "I*, 7 in the cell, or 5.2 a nm²", "face": "Mo₃Si(110)", "about": "Part of a network of reactions for the thermal atomic layer deposition of Mo3Si on itself. The slab was cut from the crystal at rev-vdW-DF2's lattice (a = 4.891 Å), and is 6.7 Å thick, with its lowest 44% of atoms held and Si outermost. In rev-vdW-DF2 it had the lowest surface energy of 15 endings of 5 low-index faces that aren't polar, each in its smallest cell, at chemical potentials midway between those of the film's equilibria with its two neighbouring solids. In rev-vdW-DF2's tests of this slab with Cl, CO and an adatom, a finer k-mesh than the energies' moved an energy of adsorption by up to 0.008 eV (0.5%), a wider cell (where the site was the same) by 0.005 eV (0.3%), and more held layers by 0.05 eV (3.1%), where the percentages are of those energies' mean size.", "method": "Plane-wave PAW DFT in our DFT code. rev-vdW-DF2 made the structures and vibrations, from starts that learned potentials proposed, and r²SCAN+rVV10, optB88-vdW and RPBE are single points on those structures. optB88-vdW is close kin to rev-vdW-DF2, so their agreement shows little. RPBE has no dispersion, so it binds large fragments too weakly, to the slab and to each other. A star marks what is adsorbed. Energies are electronic, with no zero-point energy unless they say so. PET-MAD ran with D3 dispersion. The slab is Mo48Si24, with its lowest 32 atoms held, in a cell of 1.35 nm² by 22.5 Å, with a dipole correction. Its k-mesh is 2×2 shifted for structures and 3×3 shifted for energies, which are extrapolated from a Gaussian smearing of 0.2 eV. Each energy had a search for lower electronic states. rev-vdW-DF2's also tested for a magnet, and the other methods have spin only where it found one. In a bond or a structure the slab's atoms are marked (s) and the layer's (l), and z is from the slab's highest atom under the layer alone. Atoms count as bonded within 1.22 times the sum of their covalent radii plus 0.1 Å, and hollows of different stacking aren't told apart. Wavenumbers are with the slab held still, so by the reduced mass the stretch of a bond to one of its atoms is too low, by up to about half where that atom is much the lighter. The layer is held still too, so the stretch of a heavy atom's bond to one of its light atoms can be several times too low. The layer's copies are spectators, and whatever the equation names is added to them. Every structure has that same count, which stay whole on the slab but are arranged anew, and its energy is taken against the layer alone, as its own search arranged it, which needn't be the lowest way. What is added can squeeze the spectators into the rest of a small cell, which can cost more than on a wide face at this coverage. Only a metal atom that is added, bare or in a complex, may bond to spectators, and not if one of its ligands is their like. Any other bond to one counts as another species, and so as another step. Whether such a layer would form, or last at a process's temperature, isn't tested here. Each reactant and product is at its lowest found, in a cell of its own with the whole layer. But MoF5* was sought by landing the free molecule, so a lower form may lie behind a barrier. A path may pass through such a form, and the values still count from the given one.", "the_layer_alone_in_rev-vdW-DF2": {"copies_by_their_bonds": {"I to 1 Mo and 1 Si": 7}}, "search": "The learned potential PET-MAD began 18 scans and 40 guesses with the bonds half made, tried tops in 64 further arrangements of the spectators, and refined the lowest. DFT tried 3 of its lowest paths, and a lower one may exist. Moves between sites, of the spectators too, are taken to be faster than the step.", "known_errors": ["Against 15 barriers of small molecules on Ru, Rh, Ir and NiAl, derived from measurements (three are those of functionals that match molecular beams, one of them RPBE), the mean absolute error was 0.41 eV (46% of the mean size) in rev-vdW-DF2, 0.50 (55%) in r²SCAN+rVV10, 0.35 (39%) in optB88-vdW and 0.16 (18%) in RPBE. On average rev-vdW-DF2 put the 7 from the gas 0.56 eV (77%) too low, the 5 splittings on the surface 0.29 eV (31%) too low and the 3 recombinations 0.28 eV (22%) too high. In rev-vdW-DF2, 29 differences between them of over 0.2 eV (0.87 on average) were 58% off, and 86% had the right sign. So rev-vdW-DF2 missed our pass mark (0.2 eV and 25%, with differences under 50% off and 85% right in sign). RPBE met it. Trends between faces are barely tested. No measured case had a halogen, a precursor or a large ligand, or was on Mo or a silicide.", "In all 26 whole reactions that were checked against tabulated enthalpies (of metal halides, carbonyls and RuO₄), all four methods put the way from the gaseous precursor to the film too far uphill, by a mean 1.6 to 1.9 eV a molecule (47% to 57% of the mean size). Their spread doesn't show this error, and how it's shared among the steps is unknown.", "That check is of clean faces. Among spectators only two values were checked, water's binding among O on Ru and CO's barrier to burning among O on Rh (with 0.44 of a layer, against the measured 0.5), and the mean absolute error was 0.18 eV (20% of the mean size) in rev-vdW-DF2, 0.33 (37%) in r²SCAN+rVV10, 0.18 (21%) in optB88-vdW and 0.27 (30%) in RPBE. These are too few for a pass.", "A lower arrangement may exist. A fragment that is no step's reactant has seldom had such a start.", "Of 161 random states and tops on covered faces, a search twice as long from another seed found one lower by over 0.1 eV for 29 (18%), by 1.12 eV at most, and only a higher one for 25. It found one for 1 of the 2 that had none.", "In 14 random cases with no spin in the narrower cells, VASP's r²SCAN+rVV10 gave the saddles' heights over their two ends within 0.008 eV of this program's on average (1.0% of their mean size), and 0.04 eV at worst."], "outcome": "The top is a saddle that was converged on DFT's forces, with a negative curvature along its mode. DFT relaxations from its two sides gave the structures before and after it. Those could stop at 0.05 eV/Å, so either may be a shelf and no true minimum.", "top_above_the_reactants_eV": {"covered": {"rev-vdW-DF2": 0.54, "r²SCAN+rVV10": 0.48, "optB88-vdW": 0.54, "RPBE": 0.42, "range": "0.12 eV, 24% of their mean size (0.06 eV without RPBE)"}, "clean": {"rev-vdW-DF2": 0.21, "r²SCAN+rVV10": 0.23, "optB88-vdW": 0.21, "RPBE": 0.12}}, "top_above_the_free_molecule_eV": {"covered": {"rev-vdW-DF2": -1.64, "r²SCAN+rVV10": -2.05, "optB88-vdW": -1.69, "RPBE": 0.27, "range": "2.32 eV, 164% of their mean size (0.41 eV without RPBE)", "signs": "differ, but only by RPBE's"}, "clean": {"rev-vdW-DF2": -2.69, "r²SCAN+rVV10": -2.9, "optB88-vdW": -2.7, "RPBE": -1.36}}, "rise_of_the_top_from_the_clean_face_eV": {"rev-vdW-DF2": 1.04, "r²SCAN+rVV10": 0.84, "optB88-vdW": 1.01, "RPBE": 1.63, "range": "0.79 eV, 70% of their mean size (0.20 eV without RPBE)", "signs": "agree"}, "entrance": "PET-MAD pressed the molecule through the layer onto the slab and lifted it off in several ways, and DFT relaxed only the highest point of the lowest one or two, with the height of its centre held and springs that keep its bonds from stretching far, which can raise it. A point whose layer then moved by over 0.8 Å is passed over, so the easiest way in may be lower. It lay 1.7 Å from the slab, and at -1.48 eV against the free molecule in rev-vdW-DF2. So no clear barrier over the gas was seen, but the potential may hide one further in. In rev-vdW-DF2 it takes 1.6 eV/Å to hold it there, so it's on a steep slope, and the top lies elsewhere. The layer moved by up to 0.8 Å in that relaxation, so a point further in may lie higher.", "rates": {"about": "By transition-state theory, at kT/h over the highest in free energy of the top and the two sides, with no tunnelling, diffusion or count of equivalent paths. Where two fragments meet, a constant is per site, and is to be multiplied by both coverages. The adsorbate's atoms vibrate harmonically on a rigid slab, with imaginary modes and those under 50 cm⁻¹ raised to that, which understates the entropy of what is loosely bound. They leave out the layer's own vibrations and the entropy of its arrangements. The products apart have no energy here, so no rise to them is counted.", "°C": [200, 300, 400], "forward": {"rev-vdW-DF2_zero_point_change_to_the_top_eV": -0.02, "rev-vdW-DF2_prefactor_over_the_top_at_300_°C_per_s": "8.8e+12", "log10_rate_constant_per_s": {"rev-vdW-DF2": [7.4, 8.4, 9.1], "r²SCAN+rVV10": [8.1, 8.9, 9.6], "optB88-vdW": [7.5, 8.4, 9.1], "RPBE": [8.7, 9.5, 10.0], "range": [1.3, 1.1, 0.9], "range_without_RPBE": [0.7, 0.5, 0.5]}}, "from_the_gas": {"about": "Of an ideal gas that is trapped at every collision, and then either leaves or takes this step, on 15 sites a nm². It assumes a free way to where the path begins, which may be a ready hole in the layer, so the real chance may be orders of magnitude lower.", "collisions_per_site_and_s_at_10_Pa": [5800.0, 5300.0, 4900.0], "log10_chance_per_collision_if_the_way_in_is_free": {"rev-vdW-DF2": [0.0, 0.0, 0.0], "r²SCAN+rVV10": [0.0, 0.0, 0.0], "optB88-vdW": [0.0, 0.0, 0.0], "RPBE": [-10.4, -9.7, -9.2], "range": [10.4, 9.7, 9.2], "range_without_RPBE": [0.0, 0.0, 0.0]}}}, "in_rev-vdW-DF2": {"apart": {"MoF5*": "Mo to 3 Mo and 3 Si; F to 1 Mo; F to 1 Si (×3)"}, "along_the_path": {"before": {"eV_against_the_top_on_the_structures_mesh": -0.54, "parting_Mo1–F4_Å": 2.24, "bonded": "Mo to 3 Mo and 3 Si; F to 1 Mo; F to 1 Si (×3)"}, "top": {"eV_against_the_top_on_the_structures_mesh": 0.0, "parting_Mo1–F4_Å": 3.15, "bonded": "Mo to 3 Mo and 2 Si; F to 1 Mo; F to 1 Si (×3)"}, "after": {"eV_against_the_top_on_the_structures_mesh": -0.23, "parting_Mo1–F4_Å": 3.52, "bonded": "Mo to 2 Mo and 2 Si; F to 1 Mo; F to 1 Si (×3); Mo to a spectator's I"}}, "at_the_top": {"bonds_to_the_slab_Å": {"Mo1–Mo(s)": [2.57, 2.89, 3.34], "Mo1–Si(s)": [2.59, 2.85], "F2–Mo(s)": [2.09], "F3–Si(s)": [1.73], "F4–Si(s)": [1.63], "F5–Si(s)": [1.76]}, "own_bonds_Å": {"Mo1–F2": 2.02, "Mo1–F3": 2.18, "Mo1–F5": 2.17, "Mo1–F6": 1.91}, "bader_charge_e": -2.34, "bader_charges_e": {"Mo1": 1.43, "F2": -0.63, "F3": -0.85, "F4": -0.88, "F5": -0.81, "F6": -0.59}, "work_function_eV": {"the_layer_alone": 4.86, "with_it": 5.41}, "moment_of_the_cell_μB": 0.75, "wavenumbers_cm-1": "75i 96 130 142 150 160 165 196 214 240 269 302 369 440 471 495 578 592", "to_the_nearest_spectators_Å": ["F2–I(l) 3.15", "F3–I(l) 3.26", "F2–I(l) 3.32"], "structure_Å": "Mo1 0.00 0.00 1.21; F2 -1.63 -1.15 1.57; F3 0.56 2.05 1.68; F4 -2.89 1.16 1.67; F5 0.88 -1.91 1.77; F6 -0.01 0.13 3.12; Mo(s) -1.12 1.55 -1.53; Mo(s) 0.90 0.16 -1.52; Mo(s) -1.53 -1.13 -0.52; Si(s) 0.91 2.42 0.02; Si(s) 0.92 -2.10 0.02; Si(s) -3.19 0.96 0.08; I(l) -1.80 -4.25 2.07; I(l) -1.84 4.24 2.06; I(l) -4.85 -1.49 2.29"}}, "doubts": ["Some of these results are doubtful; see the notes after them."], "notes_on_the_results": {"doubts": ["In rev-vdW-DF2 1 of 4 starts of MoF5* on the clean face didn't stay as they were. The lowest of those became MoF4* + F*, 0.06 eV above the given state, which may be short-lived."]}, "run_times": ["a search for a fragment's layers with the learned potential PET-MAD (84 atoms): 1,198 s on 16 vCPUs (AMD EPYC).", "anneals by molecular dynamics, and relaxations with a learned potential, and not DFT (79 atoms): 34 s on one shared H100.", "relaxations with a learned potential, and not DFT (79 atoms): 1 s on one shared H100.", "rev-vdW-DF2 relaxation of a slab in our DFT code, 4 runs (79 atoms): 76 to 94 s each on 16 vCPUs (AMD EPYC).", "rev-vdW-DF2 single point on a slab in our DFT code, with a search for lower electronic states, 3 runs (79 to 85 atoms): 62 to 448 s each on 16 vCPUs (AMD EPYC, Intel Xeon).", "a search for a fragment's poses with the learned potential PET-MAD (78 atoms): 1,354 s on 16 vCPUs (AMD EPYC).", "a search for a step's saddles with the learned potential PET-MAD, 2 runs (78 to 85 atoms): 873 to 2,170 s each on 16 vCPUs (AMD EPYC, Intel Xeon).", "a search for a fragment's poses among spectators with the learned potential PET-MAD (85 atoms): 692 s on 16 vCPUs (AMD EPYC).", "rev-vdW-DF2 search for a saddle and its ends in our DFT code, with the learned potential PET-MAD choosing the steps (85 atoms): 1,242 s on 16 vCPUs (AMD EPYC).", "r²SCAN+rVV10 single point on a slab in our DFT code, with a search for lower electronic states, 2 runs (79 to 85 atoms): 189 to 840 s each on 16 vCPUs (AMD EPYC, Intel Xeon).", "optB88-vdW single point on a slab in our DFT code, with a search for lower electronic states, 2 runs (79 to 85 atoms): 89 to 308 s each on 16 vCPUs (AMD EPYC).", "RPBE single point on a slab in our DFT code, with a search for lower electronic states, 2 runs (79 to 85 atoms): 66 to 210 s each on 16 vCPUs (AMD EPYC).", "rev-vdW-DF2 force constants of an adsorbate by finite differences in our DFT code (85 atoms): 1,040 s on 16 vCPUs (Intel Xeon)."]}